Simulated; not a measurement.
{"series": "infrared bands: dissociative adsorption, as the face changes (reaction: H₂O(g) → OH* + H*; crystal: GaN; cover of the other sites: none)", "what_changes": "the face", "about": "These values are gathered from the members' own records, and the series may have further members that aren't given here. A pair of members is compared in the methods that have both. The methods disagree on it if two put it in opposite orders, each by more than any stated margin, and it's otherwise too close to tell if one is within that margin. Signs are counted likewise. A percentage is null where the mean size is within the margin. Agreement between methods doesn't show that they're right.", "quantities": [{"quantity": "the harmonic wavenumber of the highest heavy-atom stretch of OH on A, after the step, in cm⁻¹", "methods_and_checks": ["Plane-wave PAW DFT on slabs in VASP 6.6.1, with each method's force constants at its own minimum, for the atoms around the named group alone. In the quantity's name, M stands for an added group's central atom, A for one of the face's own atoms other than C, N, O or a chalcogen, and Hal for a halogen. A mean is over r²SCAN+rVV10's modes of that motion, by our code's assignment, whatever their phase or intensity, so neither it nor a highest mode need be where a member's band peaks. The other methods' modes are matched to those. Anharmonicity, which these values lack, lowers a stretch of H by about 4%, or more if it's hydrogen-bonded. Against 31 measured bands of groups on semiconductors, r²SCAN+rVV10's wavenumbers (with anharmonicity for stretches of H, and otherwise harmonic) are a median 0.6% off, or 12 cm⁻¹, with 12 too high. 30 are within 6%, and the worst is 7% off. Of 23 differences of 20 cm⁻¹ or more between like bands, 23 have the right sign, and their median error is 30%. That passed our marks, which were a median of 2.5%, nine in ten within 6%, four signs in five, and differences to 50%."], "members": [{"member": "(0001)-2×2 with metal adatoms, at an adatom and the nearest rest atom (bare Ga and bare Ga)", "note": "Here it's the highest heavy-atom stretch of OH on Ga.", "r²SCAN+rVV10": 635.0, "rev-vdW-DF2": 599.0, "PBEsol": 617.0}, {"member": "(10-10), at two bonded surface atoms (bare Ga and bare N)", "note": "Here it's the highest heavy-atom stretch of OH on Ga.", "r²SCAN+rVV10": 663.0, "rev-vdW-DF2": 634.0, "PBEsol": 646.0}], "agreement": {"margin": 10.0, "all methods": {"on_each_member's_sign": {"agree": 2, "disagree": 0}, "on_each_pair's_order": {"agree": 1, "disagree": 0}}, "rev-vdW-DF2 against r²SCAN+rVV10": {"on_each_member's_sign": {"agree": 2, "disagree": 0}, "on_each_pair's_order": {"agree": 1, "disagree": 0}, "mean_difference": -32.5, "mean_absolute_difference_as_percent_of_the_mean_size": 5.0, "mean_absolute_difference_in_changes_between_members_as_percent_of_their_mean_size": 25.0}, "PBEsol against r²SCAN+rVV10": {"on_each_member's_sign": {"agree": 2, "disagree": 0}, "on_each_pair's_order": {"agree": 1, "disagree": 0}, "mean_difference": -17.5, "mean_absolute_difference_as_percent_of_the_mean_size": 2.7, "mean_absolute_difference_in_changes_between_members_as_percent_of_their_mean_size": 3.6}}}]}